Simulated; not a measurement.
{"conductor": "RhSi (MnP type)", "space_group": "Pnma (62)", "shape": "a free-standing wire along [010]", "atoms_in_the_bare_cut's_repeat": "Rh2Si2", "nominal_diameter_nm_at_r²SCAN's_lattice": 0.47, "series": ["The wires of RhSi (MnP type) along [010]"], "about": "The ballistic conductance counts the channels that are open along the current, with the atoms at rest. It's the most that this perfect periodic structure could pass, with ideal contacts, and isn't a resistivity: a real line conducts far less once it's longer than a mean free path, and roughness can scatter its surface's states most.", "method": "Plane-wave PAW DFT in VASP, in r²SCAN, PBEsol, RPBE and PBEsol+SOC, at 450 eV, with the datasets Si and Rh_pv, about 11 Å of vacuum and no dipole correction. The structure is r²SCAN's, and in PBEsol and RPBE it's scaled evenly to that method's own bulk volume, without being relaxed again. PBEsol+SOC adds spin–orbit coupling to PBEsol's converged potential, without further self-consistency. The self-consistent run, which gives the work function, has a Gaussian smearing of 0.06 eV, and k-points that span 60 Å or more. In its fixed potential we took the bands and their slopes at 102 k-points in r²SCAN, on a mesh that is 10 times as fine near the Fermi level. Our own script then continued each level linearly across its cell of that mesh, found the chemical potential at 300 K, and averaged the number of open channels over the electrons' energies. The bulk's values are calculated likewise, along the same direction. The nominal diameter and cross-section are those of a cylinder that holds the conductor's atoms at the bulk's mean volume for an atom. The excess energy is at 0 K, over as much of the bulk crystal as its atoms make. 1 fΩ m² is 10⁻¹⁵ Ω m², and one quantum is 77.5 µS.", "structure_found_by": "Of the round cuts of about this diameter through the crystal, we took the one that breaks the fewest bonds for its girth and keeps near the formula, by a count of bonds and not by DFT. It keeps r²SCAN's bulk lattice along its axis, in the shortest repeat. PBEsol relaxed all its atoms, both as cut and from a shaken start with no symmetry. The shaken one ended no lower, to within 4 meV, so r²SCAN then relaxed the other. Longer repeats and other packings weren't searched, so it needn't be the lowest form, and a real wire might reconstruct or break up. r²SCAN's relaxation has 0.1 eV of smearing, and k-points that span 80 Å or more. With those it also tried a start with parallel moments and one with mixed signs. No moment of 0.1 μB stayed that lowers the cell by 3 meV, so the final runs start with no spin. r²SCAN was also searched again with its final run's settings, from parallel and mixed moments, and the lowest settled state is taken if it's over 3 meV lower, in that method alone and with no further relaxation.", "tests": "Our sums gave free electrons' exact conductance within 1% in one, two and three dimensions, but they can miscount at a node or a small gap, usually upwards, unless the mesh there is very fine. Several metals' bulk conductances are within about 1% of those that a second code, our DFT code, gave by another method, and CoSi's and CuAl2's within 3%. A finer mesh moved most tested bulks' by at most about 1%. In six wires, of Cu, Ru, Mo, NiAl, CoSi and NbAs, a cutoff of 600 eV, 5 Å more vacuum or denser k-points in the self-consistent run moved r²SCAN's conductance by at most 1.3%, its excess energy by 0.2% and its work function by 0.09 eV (2%). Two other settings matter more. ", "lab_check": "The conductance hasn't been checked against measurements. The work functions missed our check, on 24 clean faces of ten elements, in films of 1.5 nm or more, against Derry, Kern and Worth's recommended values (as arXiv:1902.07811 quotes them). On average r²SCAN's were 0.28 eV (5.9%) off, PBEsol's 0.20 eV (4.2%) and RPBE's 0.41 eV (8.7%), mostly too low, where our mark was 5%. Their changes between faces were 38 to 43% off, against a mark of 35%, though about 89% had the right sign.", "doubts": ["Some of these results are doubtful; see the notes after them."], "results": {"r²SCAN": {"ballistic_conductance_along": {"[010]": {"in_quanta_of_2e2_over_h": 1.71, "per_area_of_the_cross_section_per_fOhm_m2": 0.751, "the_bulk's_per_fOhm_m2": 0.377, "over_the_bulk's": 1.99, "quanta_with_the_chemical_potential_shifted_by_eV": {"-0.2": 0.999, "-0.1": 1.03, "+0.1": 3.4, "+0.2": 4.02}, "conductivity_over_the_bulk's_if_all_states_had_one_lifetime": 1.65}}, "density_of_states_at_the_chemical_potential_per_eV_and_atom_of_the_conductor": 0.726, "the_bulk's_density_of_states": 0.266, "work_function_eV": 3.6, "excess_energy_eV_per_atom": 1.514, "excess_energy_per_nominal_surface_J_m2": 2.11}, "PBEsol": {"lengths_scaled_by": 0.9957, "ballistic_conductance_along": {"[010]": {"in_quanta_of_2e2_over_h": 1.86, "per_area_of_the_cross_section_per_fOhm_m2": 0.82, "the_bulk's_per_fOhm_m2": 0.382, "over_the_bulk's": 2.15, "quanta_with_the_chemical_potential_shifted_by_eV": {"-0.2": 1.0, "-0.1": 1.06, "+0.1": 3.5, "+0.2": 4.18}, "conductivity_over_the_bulk's_if_all_states_had_one_lifetime": 2.11}}, "density_of_states_at_the_chemical_potential_per_eV_and_atom_of_the_conductor": 0.73, "the_bulk's_density_of_states": 0.284, "work_function_eV": 3.74, "excess_energy_eV_per_atom": 1.624, "excess_energy_per_nominal_surface_J_m2": 2.28}, "RPBE": {"lengths_scaled_by": 1.0105, "ballistic_conductance_along": {"[010]": {"in_quanta_of_2e2_over_h": 1.66, "per_area_of_the_cross_section_per_fOhm_m2": 0.711, "the_bulk's_per_fOhm_m2": 0.365, "over_the_bulk's": 1.95, "quanta_with_the_chemical_potential_shifted_by_eV": {"-0.2": 0.998, "-0.1": 1.03, "+0.1": 3.37, "+0.2": 4.2}, "conductivity_over_the_bulk's_if_all_states_had_one_lifetime": 1.54}}, "density_of_states_at_the_chemical_potential_per_eV_and_atom_of_the_conductor": 0.782, "the_bulk's_density_of_states": 0.3, "work_function_eV": 3.56, "excess_energy_eV_per_atom": 1.225, "excess_energy_per_nominal_surface_J_m2": 1.67}, "PBEsol+SOC": {"lengths_scaled_by": 0.9957, "ballistic_conductance_along": {"[010]": {"in_quanta_of_2e2_over_h": 1.88, "per_area_of_the_cross_section_per_fOhm_m2": 0.831, "the_bulk's_per_fOhm_m2": 0.375, "over_the_bulk's": 2.22, "quanta_with_the_chemical_potential_shifted_by_eV": {"-0.2": 1.0, "-0.1": 1.06, "+0.1": 3.48, "+0.2": 3.36}, "conductivity_over_the_bulk's_if_all_states_had_one_lifetime": 2.34}}, "density_of_states_at_the_chemical_potential_per_eV_and_atom_of_the_conductor": 0.724, "the_bulk's_density_of_states": 0.286}}, "agreement_on_the_conductance_per_area": {"[010]": {"range_across_methods_as_percent_of_their_mean": 15, "it_is": "above the bulk's in every method"}}, "inside_the_wire": {"about": "In r²SCAN. The shares of the conductance along [010] weigh each state by its projections on the atoms' spheres, which favour d orbitals.", "a_bond_joins_atoms_of_the_ideal_cut_within_A": 2.89, "percent_of_the_bulk's_bonds_lost": 50, "mean_change_in_a_bond's_length_percent": -5.7, "widest_distance_across_between_nuclei_A": 3.3, "percent_of_atoms_that_lost_a_bond": 100, "percent_of_the_conductance_on_those": 100}, "structure_in_r²SCAN": {"repeat_A": [[3.0909, 0.0, 0.0]], "currents'_directions": {"[010]": [1.0, 0.0, 0.0]}, "atoms_A": [["Si", 0.773, 4.691, 6.038], ["Si", 2.318, 2.709, 6.779], ["Rh", 2.318, 3.698, 4.736], ["Rh", 0.773, 3.702, 8.081]]}, "notes_on_the_results": {"doubts": ["In r²SCAN, PBEsol, RPBE and PBEsol+SOC the conductance changes by over half within 0.1 eV of the chemical potential, so a small error in the levels would move it much."]}, "run_times": ["r²SCAN relaxation of a bulk crystal, in VASP, 2 runs (8 atoms): 137 to 360 s each on 16 vCPUs (AMD EPYC).", "r²SCAN bands of a bulk crystal, in VASP (8 atoms): 3,902 s on 32 vCPUs (AMD EPYC).", "PBEsol relaxation of a bulk crystal, in VASP, 2 runs (8 atoms): 53 to 428 s each on 16 vCPUs (AMD EPYC).", "PBEsol bands of a bulk crystal, in VASP (8 atoms): 1,360 s on 32 vCPUs (Intel Xeon).", "RPBE relaxation of a bulk crystal, in VASP, 2 runs (8 atoms): 86 to 319 s each on 16 vCPUs (AMD EPYC).", "RPBE bands of a bulk crystal, in VASP (8 atoms): 1,220 s on 32 vCPUs (AMD EPYC).", "PBEsol bands with spin–orbit coupling of a bulk crystal, in VASP (8 atoms): 7,324 s on 32 vCPUs (Intel Xeon).", "PBEsol relaxation of a wire, in VASP, 2 runs (4 atoms): 31 to 47 s each on 16 vCPUs (AMD EPYC).", "r²SCAN relaxation of a wire, in VASP (4 atoms): 78 s on 16 vCPUs (Intel Xeon).", "r²SCAN single point of a wire, in VASP, 4 runs (4 atoms): 102 to 309 s each on 16 vCPUs (AMD EPYC).", "r²SCAN bands of a wire, in VASP (4 atoms): 296 s on 16 vCPUs (Intel Xeon).", "r²SCAN single point of a bulk crystal, in VASP (8 atoms): 422 s on 16 vCPUs (AMD EPYC).", "PBEsol bands of a wire, in VASP (4 atoms): 99 s on 16 vCPUs (AMD EPYC).", "PBEsol single point of a bulk crystal, in VASP (8 atoms): 179 s on 16 vCPUs (AMD EPYC).", "RPBE bands of a wire, in VASP (4 atoms): 99 s on 16 vCPUs (AMD EPYC).", "RPBE single point of a bulk crystal, in VASP (8 atoms): 186 s on 16 vCPUs (AMD EPYC).", "PBEsol bands with spin–orbit coupling of a wire, in VASP (4 atoms): 388 s on 16 vCPUs (AMD EPYC)."]}